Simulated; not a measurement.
{"formula": "Cr3Ga", "space_group": "Fm-3m", "property": "plasma frequency and Fermi velocity", "method": {"name": "r²SCAN", "program": "The DFT code and BoltzTraP2 26.3.1", "known_error": "In our tests on 28 metals, its plasma frequencies missed the measured ones by 13% in the median and were mostly too high, most of all in the magnets Fe and FeSn, at 1.7 and 2.6 times the measured."}, "notes": ["BoltzTraP2 interpolated the bands from 328 irreducible k-points. The sums over the Fermi surface are at 300 K, without spin–orbit coupling. The plasma frequency is Drude's, unscreened. All electrons are taken to have one mean free path λ, which isn't calculated. Correlations that make electrons heavier are left out.", "These are the figures of the magnetic order that is given, and can change much with that order.", "The remaining notes are on the crystal's structure and ground state.", "r²SCAN puts the magnetic metals Cr, Fe and Co too low in energy beside many of their compounds, so one that has been made can seem unstable, most of all where that element is among its competing phases.", "r²SCAN can give a metal moments that are too large, or that the real one lacks, and can choose the wrong order.", "r²SCAN's large moments on Cr made several metals' volumes over 5% too large in our tests."], "structure": {"cell": {"a": 6.009}, "sites": [["Cr", "4a", 0, 0, 0], ["Cr", "8c", 0.25, 0.25, 0.25], ["Ga", "4b", 0.5, 0.5, 0.5]], "relaxed_in": "r²SCAN", "starting_structure": "a calculated one from the Alexandria database"}, "values": {"plasma_frequency_eV": 1.69, "rms_fermi_velocity_1e5_m_per_s": 3.14, "resistivity_times_mean_free_path_1e-16_ohm_m2": 58.7, "spin_polarisation_of_current_percent": -24}, "ground_state": {"method": "r²SCAN", "program": "dft", "energy_above_hull_meV_per_atom": 21, "magnetic_order": "ferrimagnetic"}, "notes_on_the_results": {"notes": ["The mean plasma frequency is 1.04 eV for the majority spin and 1.33 eV for the minority spin, which add in squares. In these sums the two spins have 0.02 and 0.13 states per eV and atom, with root-mean-square velocities of 5.35 and 2.66 × 10⁵ m/s. With one relaxation time, the current's spin polarisation is 24%, in favour of the minority spin."]}, "run_times": {"this_property": ["r²SCAN single point with band energies, 5 runs (4 atoms, 16×16×16 k-mesh, spin-polarised): from 12 s (bands at 145 k-points) to 23 s (bands at 56 k-points) on 4 vCPUs (AMD EPYC), summing to 79 s.", "BoltzTraP2, band interpolation and Boltzmann transport, 3 runs (4 atoms, 9 bands): from 6 s (56 irreducible k-points) to 10 s (328 irreducible k-points) on 4 vCPUs (AMD EPYC), summing to 23 s.", "Together these used 6.8 vCPU-minutes."]}}